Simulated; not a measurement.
{"formula": "CoPdTeO6", "space_group": "P-31c", "property": "band gap", "method": {"name": "HSE06, without phonons or spin–orbit coupling, but for the values that name the coupling", "program": "dft", "known_error": "In our tests on 44 magnetic insulators of 3d metals, HSE06 missed the measured gap, mostly an edge of absorption, by 0.7 eV on average, and was usually too wide."}, "notes": ["HSE06's band edges were sought on its k-mesh, at points where the ground state's bands lie at or near their edges, and where its own levels pointed to a narrower gap. So a place that symmetry doesn't fix is usually taken from those bands, and is only rough.", "Excitations within a partly filled d shell can absorb light far below this gap.", "That is with the moments along c, and is only an estimate, since a magnet's band edges may be other states in the two methods.", "Coordinates of k are in the reciprocal axes of the conventional cell.", "The remaining notes are on the crystal's structure and ground state.", "r²SCAN+U can choose the wrong magnetic order, or give one to a crystal that really has none."], "values": {"band_gap_eV": 2.93, "gap_type": "indirect", "valence_top_at": "near k = (0.6, −0.28, 0.26)", "conduction_bottom_at": "near k = (0.22, 0.22, 0.43)", "least_direct_gap_eV": 2.99, "least_direct_gap_at": "near k = (0.46, −0.21, 0.47)", "band_gap_with_spin_orbit_eV": 2.93, "sizes_of_the_largest_moments_within_atomic_spheres_μB": {"Co": 2.67}}, "structure": {"cell": {"a": 5.092, "c": 8.917}, "sites": [["Co", "2b", 0, 0, 0], ["Pd", "2c", "1/3", "2/3", 0.25], ["Te", "2d", "2/3", "1/3", 0.25], ["O", "12i", 0.0085, 0.3541, 0.6314]], "relaxed_in": "r²SCAN+U (U = 2.3 eV on Co)", "starting_structure": "a calculated one from the Alexandria database"}, "ground_state": {"method": "r²SCAN+U", "program": "dft", "energy_above_hull_meV_per_atom": 0, "band_gap_eV": 1.83, "band_gap_with_spin_orbit_eV": 1.83, "magnetic_order": "antiferromagnetic"}, "notes_on_the_results": {"notes": ["At their nearest, the two edges' k-points lie 0.29 Å⁻¹ apart.", "Spin–orbit coupling doesn't change the gap in r²SCAN+U on this structure, and so is taken not to change HSE06's."]}, "run_times": {"this_property": ["HSE06 single point with band energies (18 atoms, 48 k-points, bands at 5 k-points, spin-polarised): 60 s on 16 vCPUs (AMD EPYC)."]}}